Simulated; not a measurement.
{"formula": "CuS3O9", "space_group": "Cc", "property": "piezoelectric response", "method": {"name": "r²SCAN, from the Berry phases and stresses of strained cells, the Born charges and the vibrations at Γ, at 0 K, with those charges from Berry phases, and with the electronic permittivity in HSE06, in its magnetic order and averaged over that order's domains", "program": "dft", "known_error": "In our tests of r²SCAN on three crystals like wurtzite, d₃₃ was 2 to 20% from the measured one, and a soft crystal's coefficients, or those whose electrons' and atoms' parts largely cancel, can be much further off; none of those tests was on a magnet."}, "notes": ["Perturbation theory here doesn't take r²SCAN with spin, so the electronic permittivity, on which k² and g rest in part, is HSE06's. In our tests HSE06's electronic permittivity was 5% below the measured one in MnO, and 7 to 25% below PBEsol+U's in four oxides.", "The coefficients are the independent ones of one structural domain, in Voigt's notation, with x along a and y in the plane of a and b. e is for a held strain, and d for a free crystal. Both change sign in the inverted crystal.", "The remaining notes are on the crystal's structure and ground state.", "r²SCAN binds monovalent Cu in oxides too weakly against divalent Cu and the metal, by about 0.1 eV for each Cu atom in our test against measurement. So it makes Cu₂O unstable against CuO and Cu, though the real one is stable.", "r²SCAN can choose the wrong magnetic order, or give one to a crystal that really has none."], "caution": "Some of these results are doubtful; see the notes after them.", "values": {"largest_longitudinal_e_C_per_m2": 0.18, "largest_longitudinal_d_pC_per_N": null, "largest_shear_d_pC_per_N": null, "size_of_hydrostatic_d_pC_per_N": 0.3, "largest_longitudinal_g_mV_m_per_N": null, "largest_thickness_coupling_k2_percent": 1.1, "largest_shear_thickness_coupling_k2_percent": null, "largest_clamped_film_e31f_C_per_m2": 0.29, "largest_harvesting_figure_GPa": 1.3, "e_C_per_m2": {"e11": -0.04, "e12": 0.03, "e13": 0.06, "e15": -0.17, "e24": 0.04, "e26": 0.06, "e31": 0.05, "e32": 0.03, "e33": -0.03, "e35": -0.1}, "d_pC_per_N": null, "elastic_constants_GPa": {"C11": 45.3, "C12": 32.9, "C13": 31.2, "C22": 56.3, "C23": 30.6, "C33": 40.3, "C44": 22.7, "C55": 19.0, "C66": 14.8, "C15": -8.6, "C25": 2.4, "C35": 0.5, "C46": -0.1}}, "structure": {"cell": {"a": 13.399, "b": 7.485, "c": 8.819, "beta": 126.75}, "sites": [["Cu", "4a", 0, 0.2422, 0], ["S", "4a", 0.1026, 0.457, 0.8038], ["S", "4a", 0.2379, 0.039, 0.7593], ["S", "4a", 0.364, 0.4897, 0.6234], ["O", "4a", 0.0514, 0.3308, 0.6548], ["O", "4a", 0.0801, 0.3531, 0.251], ["O", "4a", 0.0824, 0.4232, 0.947], ["O", "4a", 0.1643, 0.0405, 0.0726], ["O", "4a", 0.253, 0.4335, 0.9143], ["O", "4a", 0.3202, 0.3352, 0.6608], ["O", "4a", 0.3321, 0.0756, 0.4106], ["O", "4a", 0.3925, 0.3534, 0.2418], ["O", "4a", 0.4629, 0.46, 0.601]], "relaxed_in": "r²SCAN", "starting_structure": "a calculated one from the Alexandria database"}, "ground_state": {"method": "r²SCAN", "program": "dft", "energy_above_hull_meV_per_atom": 29, "magnetic_order": "antiferromagnetic"}, "notes_on_the_results": {"notes": ["The longitudinal e is largest in size along (x, y, z) = (0.75, 0.00, 0.66), at −0.18 C/m². Of that, −0.12 comes from the electrons with the atoms held, and −0.06 from the atoms' shifts, to which the vibration at 97 cm⁻¹ (39% O, 32% S and 29% Cu, by kinetic energy) gives −0.21.", "A plate's most nearly longitudinal thickness vibration has a coupling k² of up to 1.1%, with the plate's normal along (x, y, z) = (0.83, 0.00, 0.56). Along it, the static permittivity with the cell held is 7.3, and the stiffness against stretching is 44 GPa. A shear thickness vibration's k² is too unsure to count as a result, since a small error in the forces would change it by more than a quarter.", "In a film that its substrate holds in the plane, the transverse coefficient e₃₁,f, which is the charge on its faces for a stretch in the plane, is up to 0.29 C/m² in size, with the film's normal along (x, y, z) = (0.69, 0.00, 0.72). With that normal, e₃₁,f is +0.29 C/m² for a stretch along (x, y, z) = (0.72, 0.00, −0.69), against +0.18 for one across that. Of the +0.29, +0.32 comes from the electrons with the atoms held, and −0.03 from the atoms' shifts. The harvesting figure e₃₁,f²/ε is up to 1.3 GPa, with the normal along (x, y, z) = (0.69, 0.00, 0.72), where the film's relative permittivity is 7.2.", "The strain coefficients d are too unsure to count one by one, since together they would change by more than a quarter with C₁₁, C₂₂, … C₆₆ each 1 GPa stiffer and the vibrations stiffer by their likely error. Most of that change comes from the vibrations, the lowest of which is at 58 cm⁻¹. So stiffened, the largest longitudinal d would be 8.8 pC/N, a plate's largest voltage coefficient g would be 134 mV m/N and the largest shear coefficient would be 13.0 pC/N. The hydrostatic coefficient, which is the polarisation that an equal pressure on all sides gives, is less sensitive, and is 0.3 pC/N in size.", "Those oversensitive figures came out as follows: the shear k² 3.9%, the largest longitudinal d 14.1 pC/N, a plate's largest g 207.8 mV m/N and the largest shear coefficient 21.8 pC/N.", "For comparison, the crystal was relaxed again and calculated wholly in PBEsol, with a U of 7 eV on Cu. Its volume there is 1.3% larger. Its gap on the k-mesh is then 1.75 eV. That gives a largest longitudinal e of 0.13 C/m² and d of 7.0 pC/N, though a small error in the forces would change that d by more than a quarter. That relaxation, and any run in PBEsol with phonons or Berry phases, count in this record's times, but not in its values.", "The remaining notes are on the crystal's structure and ground state.", "Without a U, the gap in r²SCAN of a compound with moments on an open d shell can be several times too narrow."]}, "run_times": {"this_property": ["r²SCAN finite-difference Γ-point phonons with their ground state (52 atoms, 40 k-points, spin-polarised): 4.1 h on 16 vCPUs (Intel Xeon).", "r²SCAN single point with Berry-phase polarisation, 170 runs (52 atoms, spin-polarised): from 69 s (60 k-points) to 8.2 min (75 k-points) on 16 vCPUs, summing to 7.9 h.", "HSE06 single point (52 atoms, 18 k-points, spin-polarised): 6.7 min on 16 vCPUs (Intel Xeon).", "HSE06 DFPT permittivity and Born charges with their ground state (52 atoms, 18 k-points, further k-points of its own for the field's response, spin-polarised): 45 min on 32 vCPUs (Intel Xeon).", "PBEsol+U single point, 3 runs (52 atoms, spin-polarised): from 23 s (18 k-points) to 87 s (75 k-points) on 16 vCPUs (AMD EPYC), summing to 2.3 min.", "PBEsol+U search for the lowest filling of the orbitals (52 atoms, 4 k-points, spin-polarised, light settings): 65 s on 4 vCPUs (AMD EPYC).", "PBEsol+U relaxation (52 atoms, 18 k-points, spin-polarised, 10 steps): 85 s on 16 vCPUs (AMD EPYC).", "PBEsol+U single point with band energies, 2 runs (52 atoms, 75 k-points, spin-polarised): 2.5 min (bands at 53 k-points) and 3.7 min (bands at 96 k-points) on 16 vCPUs (AMD EPYC).", "PBEsol+U DFPT Γ-point phonons, permittivity and Born charges with their ground state (52 atoms, 24 k-points, further k-points of its own for the field's response, spin-polarised): 98 min on 16 vCPUs (Intel Xeon).", "PBEsol+U single point with Berry-phase polarisation, 13 runs (52 atoms, 60 k-points, spin-polarised): 86 s to 3.1 min each on 16 vCPUs, summing to 25 min.", "Together these used 254 vCPU-hours."]}}